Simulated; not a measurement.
{"formula": "Ni2Au8Zn", "space_group": "C2/m", "property": "Bader charges", "method": {"name": "r²SCAN, with Bader's analysis of the density", "program": "our DFT code", "known_error": "In our tests on over 100 crystals, our DFT code's and VASP's mean charges of an element differed by 0.01 e in the median, and by about 0.3 e at most, in perchlorates, where our DFT code's match a calculation with all the electrons."}, "notes": ["Sites are numbered by element in the order of the structure's list, and are given only where an element's atoms differ by 0.05 e or more.", "A Bader charge is not an oxidation state: in a salt it's usually smaller, and in an alloy it also counts how the atoms share the space.", "Our own script averages the atoms' charges, and gives any maximum of the density on a bond between two like atoms of a non-metal or metalloid to those atoms.", "Electrons between the atoms, as in an electride, count as an atom's unless the density has a maximum there.", "The values leave out spin–orbit coupling."], "caution": "The crystal's structure or ground state is in some doubt; see the notes after the results.", "values": {"mean_charges_e": {"Ni": 0.37, "Au": -0.18, "Zn": 0.73}, "charges_of_unlike_sites_e": {"Au1": -0.2, "Au2": -0.16, "Au3": -0.22, "Au4": -0.15}, "mean_basin_volumes_Å3": {"Ni": 11.1, "Au": 17.8, "Zn": 11.3}}, "structure": {"cell": {"a": 13.959, "b": 4.128, "c": 6.433, "beta": 108.78}, "sites": [["Ni", "4i", 0.2745, 0, 0.3642], ["Au", "4i", 0.1024, 0, 0.4597], ["Au", "4i", 0.1794, 0, 0.9257], ["Au", "4i", 0.3544, 0, 0.7954], ["Au", "4i", 0.4535, 0, 0.2697], ["Zn", "2a", 0, 0, 0]], "relaxed_in": "r²SCAN", "starting_structure": "a calculated one from the Alexandria database"}, "ground_state": {"method": "r²SCAN", "program": "our DFT code", "energy_above_hull_meV_per_atom": 64, "magnetic_order": "antiferromagnetic", "kind_of_order_is_decided_in_this_method": false}, "notes_on_the_results": {"notes": ["The remaining notes are on the crystal's structure and ground state.", "The magnetic order is undecided, since the lowest states are too close to rank with confidence. Only some starts reach its moments, and DFT often gives such a metal moments that the real one lacks, so this one's may not be real."]}, "run_times": {"this_property": ["Our DFT code, r²SCAN single point with Bader charges (22 atoms, 288 k-points, spin-polarised): 10 min on 16 vCPUs (Intel Xeon)."]}}